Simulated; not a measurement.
{"formula": "Cs3PdH5", "space_group": "P4/mbm", "property": "lattice thermal conductivity", "of": {"temperature_K": 300}, "method": {"name": "the phonons' Boltzmann equation with three-phonon, four-phonon and isotope scattering, and wave-like tunnelling between branches, on forces from r²SCAN", "program": "The DFT code, phono3py 4.13 and FourPhonon 1.3, with our own scripts for the force constants", "known_error": "In our tests near 300 K, some in PBEsol, crystals that were too anharmonic for this method or had imaginary modes came out at 0.3 to 4 times the measured value."}, "notes": ["The crystal is taken as perfectly ordered, and any mixing of its elements on one kind of site, as in a solid solution, would usually lower the conductivity, and greatly if their masses differ widely.", "An element's sites are numbered in the order in which the structure lists them.", "Wavevectors q are in the reciprocal axes of the conventional cell.", "The remaining notes are on the crystal's structure and ground state.", "The gap in r²SCAN is typically 20 to 30% too narrow, by our tests."], "caution": "Some of these results are doubtful; see the notes after them.", "structure": {"cell": {"a": 8.14, "c": 6.316}, "sites": [["Cs", "2a", 0, 0, 0], ["Cs", "4h", 0.1838, 0.6838, 0.5], ["Pd", "2d", 0, 0.5, 0], ["H", "2b", 0, 0, 0.5], ["H", "8k", 0.3974, 0.8974, 0.1823]], "relaxed_in": "r²SCAN", "starting_structure": "a calculated one from the Materials Project"}, "values": {"conductivity_W_per_m_K": null}, "ground_state": {"method": "r²SCAN", "program": "dft", "energy_above_hull_meV_per_atom": 0, "magnetic_order": "none"}, "notes_on_the_results": {"notes": ["The conductivity isn't settled, since at 300 K the calculated widths of its phonons are on average 46.3% of their frequencies, counting none as over 100%, and we trust this perturbation theory only up to 8%. Without four-phonon scattering, whose calculated rates are unsure once they are so high, the mean width would be 21.9%. The fitted force constants give no imaginary phonon.", "The solution itself came to 0.65 W/(m K), as a mean over directions. That and the figures below may be far off, and count as no values. In our tests, crystals that were too anharmonic mostly came out at 0.4 to 0.9 times their measured conductivities, but CuI at 4 times. The force constants were fitted to the forces in 66 randomly displaced supercells, with Born charges found by perturbation theory with r²SCAN.", "By direction, the solution came to 0.53 W/(m K) in the plane of a and b, and 0.89 along c.", "The heat capacity is 1.18 MJ/(m³ K). In displacements as large as classical thermal motion's, the cubic forces are 27% of the harmonic ones. The strongest bonds set that figure, which says little of a loosely held atom. Over all the modes, most of which carry little heat, the phonons' widths are on average 46.3% of their frequencies, and would be 21.9% without four-phonon scattering. Four-phonon collisions make 27% of the scattering of those that carry the heat.", "Half of the heat is carried by phonons below 61 cm⁻¹, and nine tenths below 540, in a spectrum that reaches 1869 and whose widest gap runs from 763 to 1489. Half is carried by free paths of over 0.39 nm, in modes that hold 13% of the heat capacity. Half is carried by phonons that are faster than 0.93 km/s, and half by those that live longer than 0.60 ps. These medians follow whichever modes still carry the heat, so more scattering can raise them.", "By frequency, in steps of 100 cm⁻¹ from zero, the shares of the heat are 75, 0, 0, 0, 12, 5 and 6%, with 1% above 700. By branch, counted from the lowest at each wavevector, the first 6 carry 3, 18, 4, 2, 2 and 1%, and the other 48 together 71%.", "These are the 8 modes with the largest shares of the heat on this mesh of 441 wavevectors, each with its number of equivalent wavevectors, its frequency, speed and lifetime, and their joint share: branch 2 at q = (1/7, 0, 0), ×4, 9 cm⁻¹, 1.6 km/s, 15 ps, 9.9%; branch 2 at q = (1/7, 0, 1/9), ×8, 11 cm⁻¹, 1.2 km/s, 1.5 ps, 1.8%; branch 2 at q = (2/7, 1/7, 0), ×8, 16 cm⁻¹, 1.3 km/s, 2.2 ps, 1.4%; branch 32 at q = (1/7, 0, 1/9), ×8, 463 cm⁻¹, 13 km/s, 0.04 ps, 1.2%; branch 2 at q = (2/7, 0, 0), ×4, 18 cm⁻¹, 1.4 km/s, 2.9 ps, 1.1%; branch 31 at q = (2/7, 1/7, 1/9), ×16, 442 cm⁻¹, 8.3 km/s, 0.04 ps, 0.9%; branch 2 at q = (1/7, 1/7, 1/9), ×8, 13 cm⁻¹, 1.5 km/s, 0.86 ps, 0.9%; branch 31 at q = (1/7, 1/7, 1/9), ×8, 450 cm⁻¹, 11 km/s, 0.04 ps, 0.8%. The modes nearest Γ also stand for the longer waves that the mesh misses, so their shares, and those of the lowest frequencies, depend on the mesh. The four-phonon rates are sampled at random, so the lifetime and share of a mode that is scattered mostly that way can be far off.", "It would be 6% higher without four-phonon scattering, the same with one isotope of each element, and 1% higher by relaxation times. Tunnelling between modes gives 91% of it, or 0.59 W/(m K), which is left out of the shares of the heat above. In grains of 100 nm, whose walls scatter every phonon, it is 0.65 W/(m K), or 100% as much. That includes 0.59 W/(m K) of tunnelling, which was calculated again with the walls' scattering added to the modes' widths. Of the heat in those grains, tunnelling aside, half is carried below 63 cm⁻¹ and nine tenths below 542, and the lowest three branches carry 22%. With tunnelling, the conductivity within such a grain is 0.53 W/(m K) along a, 0.53 along b and 0.89 along c. Tunnelling isn't calculated again for the mean values without four-phonon scattering and with one isotope of each element, but is held at 0.59 W/(m K).", "By the fitted force constants, the lowest optical mode at Γ is 29 cm⁻¹, moving the atoms mostly perpendicular to c, with 93% of its kinetic energy on Cs (76% on Cs1 and 17% on Cs2); and the lowest mode of the waves that double the cell, at Z, is 3 cm⁻¹, with 90% of its kinetic energy on Cs (52% on Cs1 and 37% on Cs2). Under 40 cm⁻¹ the fit can be off by tens of cm⁻¹, and can hide a weak instability. A mode can be low because its atoms are heavy, so these shares needn't show which atom is held most loosely.", "At 300 K its phonons are strongly damped. Heat then also shifts their frequencies, which is left out, and can change the value by a third or more. The widths and the four-phonon share may be too high, and the conductivity too low, since the crystal has stiff bonds, with phonons up to 1869 cm⁻¹, and where such bonds swing, as in a molecular ion, this method can overstate four-phonon scattering. Hydrogen's zero-point motion is large, and its effect on the force constants is left out. In our test, r²SCAN gave LiH 1.5 times its measured conductivity, and NaH 3 times a pressed pellet's.", "Its harmonic spectrum, by frozen waves, leaves it unsettled whether any mode is imaginary. The lowest came out at 1i cm⁻¹ at Z."]}, "run_times": {"this_property": ["Drawing of randomly displaced supercells: 1 s on 4 vCPUs (Intel Xeon).", "r²SCAN single point, 70 runs: from 9 s (54 atoms, 6 k-points) to 42 s (90 atoms, 12 k-points) on 16 vCPUs, summing to 20 min.", "r²SCAN DFPT permittivity and Born charges with their ground state (18 atoms, 48 k-points, further k-points of its own for the field's response): 9 s on 16 vCPUs (AMD EPYC).", "phono3py and FourPhonon, phonon Boltzmann transport with three-phonon scattering and randomly sampled four-phonon processes, after a fit of force constants to given forces (18 atoms, 441 three-phonon q-points): 3.0 min on 16 vCPUs (AMD EPYC).", "Together these used 6.3 vCPU-hours."]}}